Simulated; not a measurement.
{"formula": "Ba3NiIr2O9", "space_group": "P6_3/mmc", "property": "Mössbauer parameters", "of": {"nucleus": "193Ir"}, "method": {"name": "r²SCAN", "program": "dft", "known_error": "These runs use the DFT code's usual PAW data, as the ground state did."}, "notes": ["The hyperfine field rests on the calculated magnetic order, leaves out its orbital and dipolar parts, which can be as large, and isn't given as a value. It has hardly been tested at this nucleus, and may be several times off.", "Spin–orbit coupling is left out, which can move the gradients at and beside Ir. In our tests it moved some heavy elements' by next to nothing, and Bi's in Bi₂Se₃ by over half.", "The gradients are those of the magnetic state, whose order, uneven filling of the orbitals or slight distortion can give a site a gradient or an asymmetry that the structure's symmetry forbids.", "The gradient at Ir depends on how its open d shell is filled, which spin–orbit coupling, left out here, can change. In our tests on four salts of Fe with nearly degenerate d orbitals, the splittings were mostly 1.6 to 3 times too large.", "The remaining notes are on the crystal's structure and ground state.", "The magnetic orders were compared without spin–orbit coupling, which is strong on Ir, and can change which is lowest.", "r²SCAN+U can choose the wrong magnetic order, or give one to a crystal that really has none."], "caution": "The crystal's structure or ground state is in some doubt; see the notes after the results.", "structure": {"cell": {"a": 5.765, "c": 14.234}, "sites": [["Ba", "2b", 0, 0, 0.25], ["Ba", "4f", "1/3", "2/3", 0.0856], ["Ni", "2a", 0, 0, 0], ["Ir", "4f", "1/3", "2/3", 0.6563], ["O", "6h", 0.5139, 0.0278, 0.25], ["O", "12k", 0.1706, 0.3412, 0.5824]], "relaxed_in": "r²SCAN+U (U = 2.4 eV on Ni)", "starting_structure": "a calculated one from the Materials Project"}, "values": {"sites": {"Ir": {"isomer_shift_mm_per_s": -0.22, "quadrupole_splitting_mm_per_s": -0.84, "Vzz_1e21_V_per_m2": -5.42, "asymmetry": 0, "Vzz_axis": "along c", "contact_hyperfine_field_T": null}}}, "ground_state": {"method": "r²SCAN+U", "program": "dft", "energy_above_hull_meV_per_atom": 10, "magnetic_order": "ferromagnetic"}, "notes_on_the_results": {"notes": ["The parameters are for atoms at rest. Velocities are for the γ ray of 73 keV. They are calculated without the U, on the structure and in the magnetic order that r²SCAN+U gave. The splitting has the sign of eQVzz, for the ground level's tabulated quadrupole moment Q of +751 mb (Stone, IAEA, INDC(NDS)-0833, 2021).", "At Ir the calculation gives a contact hyperfine field of −30.7 T, counted as positive along the crystal's net spin moment.", "By Löwdin's projections in the DFT code, Ir's d orbitals hold 6.85 electrons, and dxy + dx²−y² − (dxz + dyz)/2 − dz² is −0.02, with z along the axis of Vzz. These counts move charge from anions to cations, so they compare only between sites with like neighbours, and to about 0.03 electron. A positive imbalance makes Vzz more positive, but uneven p orbitals, which aren't counted, often outweigh it.", "The isomer shift is against Ir metal, from the density at the nucleus by a straight line that is fitted to the measured shifts of 7 sites. So few sites make the known error itself unsure, and five of them are complex ions, which we calculated in salts of our own choice.", "The remaining notes are on the crystal's structure and ground state.", "The Ir ions lie on a symmetry axis and, by a rough count from the net moment, may have their d level partly filled. Uniform strains that split it led to no clearly lower state, but no run started from a Jahn–Teller distortion that alternates from ion to ion. So r²SCAN+U could have missed a gap that needs such a distortion, or an order of the orbitals or charges.", "The electrons with a U may settle in several states, and this is the lowest that a search found in this cell.", "The crystal comes out as a metal with its U, which suits insulators: a U favours moments, and an order of charges or orbitals that would open a gap can be missed.", "Spin–orbit coupling takes the ground state's density of states at the Fermi level from 0.43 to 0.26 per eV per atom."]}, "run_times": {"this_property": ["r²SCAN single point with electric field gradients (30 atoms, 324 k-points, spin-polarised): 2.9 min on 4 vCPUs (Intel Xeon).", "r²SCAN single point with electric field gradients on a coarser k-mesh as a check (30 atoms, 147 k-points, spin-polarised): 3.5 min on 4 vCPUs (Intel Xeon).", "r²SCAN single point (30 atoms, 32 k-points, spin-polarised): 50 s on 4 vCPUs (AMD EPYC).", "r²SCAN single point, 2 runs (30 atoms, 324 k-points, spin-polarised): 72 s to 2.2 min each on 16 vCPUs (AMD EPYC).", "Together these used 83 vCPU-minutes."]}}